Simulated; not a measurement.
{"formula": "Ca2Pd3Ga4Al", "space_group": "P-4m2", "property": "plasma frequency and Fermi velocity", "method": {"name": "r²SCAN", "program": "The DFT code and BoltzTraP2 26.3.1", "known_error": "In our tests on 28 metals, its plasma frequencies missed the measured ones by 13% in the median and were mostly too high, most of all in the magnets Fe and FeSn, at 1.7 and 2.6 times the measured."}, "notes": ["BoltzTraP2 interpolated the bands from 1768 irreducible k-points. The sums over the Fermi surface are at 300 K, without spin–orbit coupling. The plasma frequency is Drude's, unscreened. All electrons are taken to have one mean free path λ, which isn't calculated. Correlations that make electrons heavier are left out."], "structure": {"cell": {"a": 4.138, "c": 11.033}, "sites": [["Ca", "2g", 0, 0.5, 0.2516], ["Pd", "1a", 0, 0, 0], ["Pd", "2g", 0, 0.5, 0.6325], ["Ga", "1c", 0.5, 0.5, 0.5], ["Ga", "1d", 0, 0, 0.5], ["Ga", "2g", 0, 0.5, 0.8594], ["Al", "1b", 0.5, 0.5, 0]], "relaxed_in": "r²SCAN", "starting_structure": "a calculated one from the Alexandria database"}, "values": {"plasma_frequency_eV": 5.24, "rms_fermi_velocity_1e5_m_per_s": 6.7, "resistivity_times_mean_free_path_1e-16_ohm_m2": 12.3, "lowest_plasma_frequency_eV": 3.31, "highest_plasma_frequency_eV": 5.98, "resistivity_times_mean_free_path_along_best_axis_1e-16_ohm_m2": 9.48, "resistivity_times_mean_free_path_along_worst_axis_1e-16_ohm_m2": 30.5}, "ground_state": {"method": "r²SCAN", "program": "dft", "energy_above_hull_meV_per_atom": 71, "magnetic_order": "none"}, "notes_on_the_results": {"notes": ["The plasma frequency is 5.98 eV in the ab plane and 3.31 along c, with a root mean square of 5.24. On their own k-mesh, these sums have 0.44 states per eV and atom at the Fermi level.", "The resistivity times λ is 9.48 × 10⁻¹⁶ Ω m² in the ab plane and 30.5 along c, with a harmonic mean of 12.3."]}, "run_times": {"this_property": ["r²SCAN single point with band energies (10 atoms, 256 k-points, bands at 50 k-points): 26 s on 4 vCPUs (AMD EPYC).", "r²SCAN single point with band energies, 9 runs (10 atoms, 256 k-points): from 15 s (bands at 115 k-points) to 35 s (bands at 884 k-points) on 16 vCPUs, summing to 4.1 min.", "BoltzTraP2, band interpolation and Boltzmann transport, 5 runs (10 atoms, 8 bands): from 8 s (50 irreducible k-points) to 29 s (1,768 irreducible k-points) on 4 vCPUs (AMD EPYC), summing to 65 s.", "Together these used 72 vCPU-minutes."]}}